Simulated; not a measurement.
{"formula": "Ba2V2O7", "space_group": "C2/m", "property": "surface energy and band edges", "of": {"face": "(1 1 -1)", "termination": "half a plane of O, with half a plane of O at 1.14 Å and V at 1.43 Å beneath it as cut"}, "method": {"name": "r²SCAN on a slab", "program": "dft"}, "notes": ["The cut isn't flat, but goes round some atoms.", "The cut breaks 12.4 Ba–O (2.67 to 2.69 Å) bonds per nm², for the two new faces together.", "The slab is bare and stoichiometric. A learned potential (PET-OMat) chose its cut and starting positions, from which r²SCAN relaxed it, with its middle held.", "The remaining notes are on the crystal's structure and ground state.", "In our tests on thirteen oxides of pentavalent V, the gap in r²SCAN was from 13% narrower than the measured one to 30% wider, and more often wider."], "caution": "Some of these results are doubtful; see the notes after them.", "structure": {"cell": {"a": 8.005, "b": 10.128, "c": 5.053, "beta": 99.84}, "sites": [["Ba", "4g", 0, 0.2951, 0], ["V", "4i", 0.2138, 0, 0.43], ["O", "2c", 0, 0, 0.5], ["O", "4i", 0.3537, 0, 0.7186], ["O", "8j", 0.2426, 0.1368, 0.2519]], "relaxed_in": "r²SCAN", "starting_structure": "a calculated one from the Alexandria database", "slab": {"atoms": 33, "thickness_A": 12.5, "surface_cell": {"a": 6.45, "b": 7.76, "gamma": 105.1}}}, "values": {"surface_energy_J_per_m2": null, "ionisation_energy_eV": null, "electron_affinity_eV": null}, "ground_state": {"method": "r²SCAN", "program": "dft", "energy_above_hull_meV_per_atom": 64, "magnetic_order": "none"}, "notes_on_the_results": {"notes": ["More than 3.5 Å below the face, neighbouring atoms move 0.7 Å against each other as the slab relaxes, so it may no longer be a piece of this crystal. So its figures are unreliable, and none is given as a value.", "The remaining notes are on the crystal's structure and ground state.", "The crystal lies 64 meV per atom above another structure of this formula, one from the Materials Project in space group P-1."], "on_the_method": {"known_error": "None applies, since it gives no value."}}, "run_times": {"this_property": ["The learned potential PET-OMat, first guess at the structure, which DFT may not use (11 atoms): 13 s on 4 vCPUs (AMD EPYC).", "The learned potential PET-OMat, screening and relaxations of candidate slabs, 3 runs (at most 128 atoms): from 50 s (1 face) to 12 min (12 faces) on 16 vCPUs, summing to 14 min.", "r²SCAN relaxation in a fixed cell, 7 runs (cell with vacuum): from 15 s (33 atoms, 8 k-points, 7 steps) to 74 s (55 atoms, 9 k-points, 9 steps) on 16 vCPUs, summing to 4.2 min.", "r²SCAN single point, 7 runs (cell with vacuum): from 8 s (22 atoms, 16 k-points) to 43 s (33 atoms, 12 k-points) on 16 vCPUs, summing to 2.9 min.", "r²SCAN single point, 6 runs: from 8 s (11 atoms, 60 k-points) to 32 s (33 atoms, 6 k-points, cell with vacuum) on 4 vCPUs (Intel Xeon), summing to 1.9 min.", "r²SCAN single point with band energies, 3 runs (cell with vacuum): from 27 s (33 atoms, 16 k-points, bands at 29 k-points) to 52 s (55 atoms, 12 k-points, bands at 20 k-points) on 16 vCPUs, summing to 2.0 min.", "r²SCAN single point with band energies, 2 runs (11 atoms, bands at 1 k-point): 6 s (24 k-points) and 12 s (36 k-points) on 4 vCPUs (Intel Xeon).", "HSE06 single point with band energies (11 atoms, 24 k-points, bands at 5 k-points): 20 s on 16 vCPUs (AMD EPYC).", "HSE06 single point, 3 runs (cell with vacuum): from 21 s (22 atoms, 6 k-points) to 46 s (33 atoms, 4 k-points) on 16 vCPUs, summing to 90 s.", "Together these used 6.9 vCPU-hours.", "These runs were for 4 cuts of its faces together."]}}